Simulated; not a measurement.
{"property": "core-level binding energies and their shifts (XPS)", "surface": "amorphous HfO₂ with 6.7 OH per nm²", "species": "Sn(NMe2)4 (tetrakis(dimethylamido)tin), adsorbed whole. 1 of its N is bonded to 1 Hf of the surface; its Sn is bonded to 1 O of the surface. It accepts 1 hydrogen bond. Within the slab 1 Hf–O bond opened and 2 Hf–O bonds formed.", "structure_from": "r²SCAN+rVV10 in our DFT code relaxed it, after a search with a learned potential. It's the lowest structure found in which the adsorbate stays whole, but the search also met a lower product of a reaction. In that functional it lies at -1.95 eV from the clean slab and the free adsorbate.", "series": ["Core levels after adsorption of the compounds M(NMe2)4 on amorphous HfO₂ with 6.7 OH per nm², changing the central atom M", "Core levels after adsorption of Sn(NMe2)4 on hydroxylated amorphous oxides, changing the oxide", "Core levels after adsorption of Sn(NMe2)4 on hydroxylated HfO₂, changing its form and face"], "slab": "The slab was cut from a glass that the learned potential PET-MAD-S 1.6 quenched from the melt, and that r²SCAN+rVV10 relaxed to zero stress. Its lower part is held, and carries three split water molecules. That potential placed the water, and annealed the slab, and r²SCAN+rVV10 then chose among several forms. Here its cell has 63 O, 28 Hf, 38 H, Sn, 8 C and 4 N in all, on 1.19 nm², which makes 0.84 of the added species per nm². This is one patch of 1.2 nm² of one glass, whose sites differ from each other and from other patches'.", "definition": "A binding energy is the energy that takes one electron out of that atom's core shell, with the other electrons relaxed and the nuclei held, as in the main line of an X-ray photoelectron spectrum (XPS). It counts from the clean face's vacuum level, with the substrate's own lines held where they are on the clean face, as spectra are aligned in practice. A measured spectrum counts from the sample's Fermi level, and so lies several eV lower, so it's the distances between the lines here, the substrate's included, that compare with one. A shift is this line less the other, so that a positive one is a higher binding energy. Its initial-state part is the change in the depth of the shell's Kohn–Sham level without a hole, and its final-state part is the rest, which is negative where the hole is better screened. Satellites, multiplets and vibrations are left out.", "method": "Plane-wave PAW DFT in VASP 6.6.1, in r²SCAN, HSE06 and PBEsol, all on that one structure, with a cutoff of 450 eV, real-space projectors, Gaussian smearing of 0.05 eV, the Γ point, and the Coulomb kernel cut off across the vacuum. The PAW files are O, Hf_sv_GW, H, Sn_d, C and N_GW. Each energy is the difference of two self-consistent total energies, with and without the hole (ΔSCF). The hole is spherical and has no spin, and the rest of the core is frozen. The runs have no spin. The electron leaves the slab. Our own classical correction turns the thin slab, with a hole in every cell, into a thick solid with one hole. It treats the hole as a charge in a layered dielectric (after Komsa and Pasquarello, Phys. Rev. Lett. 110, 095505, 2013), whose permittivity is the slab's own answer to a field in r²SCAN. With a hole the bands' fillings are held, with few or no empty bands, so VASP's warnings of too few bands and of their order are expected. The energy is minimised until a step gains under 3 meV, or for at most 16 steps (twice, if those still gain over 30), in PBEsol from the ground state's orbitals, and then in each other functional from the last one's. That aims at the state which grows out of the ground state, though where the hole pulls an empty level down, electrons can drift into it. Charges are Bader's, from critic2, and count the hole's own. They're only a rough guide to a shift, since a hole makes its atom's basin swell, and the border between two atoms of one element moves easily. So a species' gain of Bader electrons overstates what the hole draws from the slab, most of all where its atom is bonded to the surface. A bond here is a distance within about 0.4 Å of the sum of two covalent radii.", "scale": "The calculation gives only differences, so each functional is made to match one measured line of each element, which no shift depends on: Sn 3d5/2 at 484.9 eV from the Fermi level in white tin (as given by the X-Ray Data Booklet), with HSE06 made to match r²SCAN on SnMe4 gas instead; N 1s at 405.52 eV in NH3 gas (as given by Jana and Herbert, 2023); C 1s at 290.84 eV in CH4 gas (as given by Wang and Chong, 2025); Hf 4f7/2 at 14.2 eV from the Fermi level in hafnium (as given by the X-Ray Data Booklet), with HSE06 made to match r²SCAN on HfCl4 gas instead; O 1s at 539.9 eV in H2O gas (as given by Ozaki et al., 2016). ", "known_errors": "Our lab check was on OH, water and small molecules on oxides, half of them on TiO₂. r²SCAN missed 14 measured shifts between two lines of one element in one sample by 0.30 eV on average, or 11% of their mean size (HSE06 by 0.31 eV and PBEsol by 0.29 eV), and by 1.1 at most, and had the right sign in 14 of the 14 of 0.2 eV or more. It missed 4 distances between lines of unlike elements by 0.34 eV on average, or 0.16% (HSE06 by 0.26 eV and PBEsol by 0.53 eV), and by 0.5 at most. That met our own marks. It had no case like this one, with such a species on this sort of substrate, so these values' errors may be larger. A transition metal's own line in a compound is less sure: r²SCAN missed 6 measured shifts of Ti, Cr, Fe and Co between gases by 0.45 eV on average, or 18% (HSE06 by 0.30 eV). The scale of Sn and Hf is set in a metallic crystal, and carries over to other materials less well. On such scales r²SCAN's binding energies of gases were off from measurements by -0.1 to +0.1 eV for Sn, -1.2 to -0.3 eV for Ti, -1.1 to -0.3 eV for Cr, +0.3 to +0.4 eV for Fe and +0.2 to +0.9 eV for Co (at most 0.3%), and no other element was tested. A distance between such a line and another element's has that error too, and shifts between like compounds should be surer. On the molecules by which we chose the PAW files, r²SCAN's shifts differed on average from those of all-electron PySCF, whose whole core relaxes, by 0.03 eV for Sn (1%; 5 molecules; 0.17 eV in the final-state part alone), 0.04 eV for N (1%; 8 molecules; 0.02 eV in the final-state part alone), 0.05 eV for C (1%; 10 molecules; 0.03 eV in the final-state part alone), 0.04 eV for Hf (2%; 3 molecules; 0.25 eV in the final-state part alone) and 0.03 eV for O (2%; 8 molecules; 0.05 eV in the final-state part alone). In tests on a few insulators and semiconductors, a line moved by 0.03 eV on average and 0.16 at most with the holes twice as far apart, at the same coverage (21 holes, in PBEsol); by 0.03 eV on average and 0.10 at most with a thicker slab (9 holes, in PBEsol); by 0.01 eV on average and 0.08 at most with a finer k-mesh (15 holes, in PBEsol); by 0.03 eV on average and 0.13 at most with a cutoff of 600 eV and exact projectors (9 holes, in r²SCAN). Between our thin slabs of one compound, the distance of the substrate's own lines from each other varies by up to about 0.4 eV (0.7 in SrTiO₃). No shift of a surface species from a free molecule was checked against measurements, and such a one also has the error of the face's vacuum level. The lines are for this coverage, and include the field of the species in the other cells. In three PBEsol tests outside metals, a quarter of the coverage moved a line by 0.14 to 0.37 eV, or 14 to 27% of the species' change to the vacuum level. A line also depends on its structure: bonds 0.02 Å shorter moved one molecule's Hf 4f by 0.22 eV.", "not_calculated": "The lines of 1 further sort of atom in or beside the species.", "substrate": {"about": "Its own lines are of a hole on one atom near the clean slab's middle, which is only 6 Å under its outermost atoms, moved by their initial-state shifts to the mean of that element's atoms there.", "binding_energy_eV": {"Hf 4f7/2": {"r²SCAN": 20.53, "HSE06": 20.5, "PBEsol": 20.19}, "O 1s": {"r²SCAN": 534.35, "HSE06": 534.35, "PBEsol": 534.51}}, "standard_deviation_of_those_atoms'_levels_in_r²SCAN_eV": {"Hf": 0.2, "O": 0.3}, "electronic_permittivity_in_the_slab's_middle_in_r²SCAN": 4.4, "change_of_the_vacuum_level_from_the_clean_face's_in_r²SCAN_eV": -0.23}, "lines": [{"line": "Sn 3d5/2", "atom": "Sn1", "which_is": "Sn in Sn(NMe2)4, bonded to 4 N, and to O of the surface", "atoms_like_it_with_itself": 1, "bond_lengths_ang": {"N": [2.03, 2.07, 2.11, 2.2], "surface O": [2.13]}, "height_over_the_clean_face's_outermost_heavy_atom_ang": 1.8, "binding_energy_eV": {"r²SCAN": 491.07, "HSE06": 491.23, "PBEsol": 490.84}, "shifts": [{"from": "free Sn(NMe2)4's Sn bonded to 4 N", "eV": {"r²SCAN": -0.41, "HSE06": -0.35, "PBEsol": -0.49}, "initial-state_part_in_r²SCAN_eV": 0.42, "final-state_part_in_r²SCAN_eV": -0.83}], "in_r²SCAN": {"bader_charge_without_and_with_the_hole_e": [2.22, 2.43], "species'_gain_of_bader_electrons_with_the_hole": 0.17, "correction_for_the_hole's_images_already_included_eV": 3.25}}, {"line": "N 1s", "atom": "N2", "which_is": "N in Sn(NMe2)4, bonded to 2 C and Sn, and to Hf of the surface", "atoms_like_it_with_itself": 1, "bond_lengths_ang": {"C": [1.47, 1.47], "Sn": [2.2], "surface Hf": [2.39]}, "height_over_the_clean_face's_outermost_heavy_atom_ang": 0.8, "binding_energy_eV": {"r²SCAN": 403.24, "HSE06": 403.38, "PBEsol": 403.34}, "shifts": [{"from": "free Sn(NMe2)4's N bonded to 2 C and Sn", "eV": {"r²SCAN": -0.14, "HSE06": -0.06, "PBEsol": -0.21}, "initial-state_part_in_r²SCAN_eV": 0.92, "final-state_part_in_r²SCAN_eV": -1.06}], "in_r²SCAN": {"bader_charge_without_and_with_the_hole_e": [-1.25, -1.19], "species'_gain_of_bader_electrons_with_the_hole": 0.17, "correction_for_the_hole's_images_already_included_eV": 3.18}}, {"line": "C 1s", "atom": "C3", "which_is": "C in Sn(NMe2)4, bonded to 3 H and N", "atoms_like_it_with_itself": 8, "bond_lengths_ang": {"H": [1.09, 1.1, 1.1], "N": [1.44]}, "height_over_the_clean_face's_outermost_heavy_atom_ang": 4.0, "binding_energy_eV": {"r²SCAN": 290.44, "HSE06": 290.52, "PBEsol": 290.39}, "shifts": [{"from": "free Sn(NMe2)4's C bonded to 3 H and N", "eV": {"r²SCAN": -0.52, "HSE06": -0.46, "PBEsol": -0.55}, "initial-state_part_in_r²SCAN_eV": 0.2, "final-state_part_in_r²SCAN_eV": -0.72}], "in_r²SCAN": {"bader_charge_without_and_with_the_hole_e": [0.46, -0.71], "species'_gain_of_bader_electrons_with_the_hole": 0.11, "range_of_the_like_atoms'_initial-state_shifts_from_this_one_eV": [-0.14, 0.48], "correction_for_the_hole's_images_already_included_eV": 3.46}}, {"line": "N 1s", "atom": "N4", "which_is": "N in Sn(NMe2)4, bonded to 2 C and Sn", "atoms_like_it_with_itself": 2, "bond_lengths_ang": {"C": [1.44, 1.44], "Sn": [2.07]}, "height_over_the_clean_face's_outermost_heavy_atom_ang": 3.6, "binding_energy_eV": {"r²SCAN": 402.52, "HSE06": 402.61, "PBEsol": 402.65}, "shifts": [{"from": "free Sn(NMe2)4's N bonded to 2 C and Sn", "eV": {"r²SCAN": -0.86, "HSE06": -0.84, "PBEsol": -0.9}, "initial-state_part_in_r²SCAN_eV": -0.11, "final-state_part_in_r²SCAN_eV": -0.75}], "in_r²SCAN": {"bader_charge_without_and_with_the_hole_e": [-1.31, -1.2], "species'_gain_of_bader_electrons_with_the_hole": 0.12, "range_of_the_like_atoms'_initial-state_shifts_from_this_one_eV": [0.0, 0.1], "correction_for_the_hole's_images_already_included_eV": 3.41}}, {"line": "N 1s", "atom": "N5", "which_is": "N in Sn(NMe2)4, bonded to 2 C and Sn", "atoms_like_it_with_itself": 1, "bond_lengths_ang": {"C": [1.46, 1.47], "Sn": [2.11]}, "hydrogen_bonds": ["accepted from O, 1.53 Å from the H"], "height_over_the_clean_face's_outermost_heavy_atom_ang": 0.9, "binding_energy_eV": {"r²SCAN": 403.18, "HSE06": 403.3, "PBEsol": 403.3}, "shifts": [{"from": "free Sn(NMe2)4's N bonded to 2 C and Sn", "eV": {"r²SCAN": -0.2, "HSE06": -0.15, "PBEsol": -0.25}, "initial-state_part_in_r²SCAN_eV": 0.73, "final-state_part_in_r²SCAN_eV": -0.93}], "in_r²SCAN": {"bader_charge_without_and_with_the_hole_e": [-1.25, -1.19], "species'_gain_of_bader_electrons_with_the_hole": 0.16, "correction_for_the_hole's_images_already_included_eV": 3.18}}, {"line": "Hf 4f7/2", "atom": "Hf6", "which_is": "surface Hf bonded to 6 O, and to N of the species", "atoms_like_it_with_itself": 1, "bond_lengths_ang": {"O": [2.05, 2.09, 2.11, 2.13, 2.19, 2.26], "species N": [2.39]}, "height_over_the_clean_face's_outermost_heavy_atom_ang": -1.4, "binding_energy_eV": {"r²SCAN": 21.09, "HSE06": 21.13, "PBEsol": 20.67}, "shifts": [{"from": "the substrate's own line", "eV": {"r²SCAN": 0.56, "HSE06": 0.63, "PBEsol": 0.48}, "initial-state_part_in_r²SCAN_eV": 0.44, "final-state_part_in_r²SCAN_eV": 0.12}], "in_r²SCAN": {"bader_charge_without_and_with_the_hole_e": [2.65, 2.77], "correction_for_the_hole's_images_already_included_eV": 2.95}}, {"line": "O 1s", "atom": "O7", "which_is": "surface O bonded to H and Hf, and to Sn of the species", "atoms_like_it_with_itself": 1, "bond_lengths_ang": {"H": [1.0], "Hf": [2.09], "species Sn": [2.13]}, "hydrogen_bonds": ["donated to O, 1.58 Å from the H"], "height_over_the_clean_face's_outermost_heavy_atom_ang": 0.0, "binding_energy_eV": {"r²SCAN": 535.59, "HSE06": 535.59, "PBEsol": 535.59}, "shifts": [{"from": "the substrate's own line", "eV": {"r²SCAN": 1.24, "HSE06": 1.24, "PBEsol": 1.08}, "initial-state_part_in_r²SCAN_eV": 0.54, "final-state_part_in_r²SCAN_eV": 0.7}], "in_r²SCAN": {"bader_charge_without_and_with_the_hole_e": [-1.33, -0.82], "correction_for_the_hole's_images_already_included_eV": 3.08}}, {"line": "O 1s", "atom": "O8", "which_is": "surface O bonded to 3 Hf", "atoms_like_it_with_itself": 1, "bond_lengths_ang": {"Hf": [1.98, 2.08, 2.19]}, "height_over_the_clean_face's_outermost_heavy_atom_ang": -3.9, "binding_energy_eV": {"r²SCAN": 534.28, "HSE06": 534.29, "PBEsol": 534.42}, "shifts": [{"from": "the substrate's own line", "eV": {"r²SCAN": -0.07, "HSE06": -0.06, "PBEsol": -0.09}, "initial-state_part_in_r²SCAN_eV": -0.12, "final-state_part_in_r²SCAN_eV": 0.05}], "in_r²SCAN": {"bader_charge_without_and_with_the_hole_e": [-1.27, -0.78], "correction_for_the_hole's_images_already_included_eV": 2.72}}, {"line": "Hf 4f7/2", "atom": "Hf9", "which_is": "surface Hf bonded to 7 O", "atoms_like_it_with_itself": 1, "bond_lengths_ang": {"O": "1.98 to 2.61"}, "height_over_the_clean_face's_outermost_heavy_atom_ang": -2.6, "binding_energy_eV": {"r²SCAN": 21.09, "HSE06": 21.13, "PBEsol": 20.69}, "shifts": [{"from": "the substrate's own line", "eV": {"r²SCAN": 0.57, "HSE06": 0.63, "PBEsol": 0.5}, "initial-state_part_in_r²SCAN_eV": 0.43, "final-state_part_in_r²SCAN_eV": 0.14}], "in_r²SCAN": {"bader_charge_without_and_with_the_hole_e": [2.65, 2.8], "correction_for_the_hole's_images_already_included_eV": 2.76}}], "agreement_of_the_functionals": {"shifts_whose_sign_they_agree_on": 7, "shifts_whose_sign_they_disagree_on": 0, "other_shifts_within_0.1_eV_of_zero_in_one_or_more": 2, "their_mean_span": "0.11 eV, or 22% of the shifts' mean size"}, "clean_face's_top_atoms'_binding_energies_in_r²SCAN_eV": ["O bonded to H and 2 Hf, 2.6 Å deep: 535.39", "O bonded to H and 2 Hf, 1.3 Å deep: 536.52", "Hf bonded to 6 O, 3.3 Å deep: 20.79", "O bonded to H and Hf, 1.5 Å deep: 535.20", "Hf bonded to 7 O, 3.3 Å deep: 20.74", "O bonded to 3 Hf, 3.4 Å deep: 534.43", "O bonded to 4 Hf, 3.5 Å deep: 533.94", "O bonded to 4 Hf, 3.2 Å deep: 534.44"], "structure": {"about": "In Å, with z along the outward normal. The atoms with lines are numbered, and the rest of the species and the slab's nearest atoms follow.", "cell_ang": [[11.045, 0.0, 0.0], [-0.301, 10.819, 0.0], [0.0, 0.0, 29.0]], "atoms": ["Sn1 0.00 0.00 0.00", "N2 -0.98 -1.70 -0.99", "C3 -2.32 0.05 2.16", "N4 -0.95 -0.24 1.82", "N5 -0.83 1.70 -0.93", "Hf6 -0.18 -1.39 -3.21", "O7 1.03 -0.39 -1.82", "O8 -0.49 -3.62 -5.67", "Hf9 0.41 -4.79 -4.35", "C 0.21 2.72 -1.09", "C -2.07 2.30 -0.44", "H 0.46 3.22 -0.15", "H -0.15 3.47 -1.81", "H 1.12 2.26 -1.49", "H -2.88 1.57 -0.48", "H -2.35 3.12 -1.11", "H -1.99 2.70 0.58", "C -0.29 -0.96 2.89", "H 0.74 -1.20 2.61", "H -0.81 -1.90 3.13", "H -0.26 -0.36 3.81", "H -2.38 0.73 3.03", "H -2.86 0.52 1.34", "H -2.88 -0.86 2.45", "C 3.10 -0.02 0.32", "N 1.81 0.35 0.85", "C 1.92 1.20 2.01", "H 3.71 -0.52 1.09", "H 3.00 -0.70 -0.53", "H 3.67 0.86 -0.02", "H 2.46 0.70 2.83", "H 0.93 1.47 2.39", "H 2.46 2.13 1.78", "C -2.43 -1.69 -0.79", "C -0.43 -2.89 -0.31", "H -2.87 -0.84 -1.31", "H -2.69 -1.65 0.27", "H -2.90 -2.60 -1.19", "H 0.66 -2.92 -0.41", "H -0.82 -3.82 -0.75", "H -0.70 -2.90 0.76", "H 1.77 0.18 -2.17", "H -1.20 1.00 -2.23", "H -1.91 -3.48 -2.51", "O 2.15 -4.44 -5.28", "O 0.15 -6.30 -5.71", "O -1.10 -1.20 -5.03", "Hf -2.44 -3.03 -5.23", "O 1.45 -0.76 -4.40", "O -1.41 0.34 -3.04", "O 1.05 -3.19 -3.05", "Hf -0.29 -2.40 -7.47", "O -0.98 -6.32 -3.57", "H 1.91 -7.07 -3.14", "O -1.44 -3.26 -3.31", "O 2.13 -6.23 -3.55", "H -1.72 -6.08 -3.00", "H 1.29 -1.21 -5.29", "O 2.83 1.00 -3.00", "H 3.57 1.42 -2.55", "O -0.05 -4.27 -8.22", "O -2.27 -2.27 -7.14", "H 1.99 -2.99 -3.14", "O 1.47 -1.99 -6.67", "O -2.81 -5.13 -5.18"]}, "run_times": ["the ground state of a slab in VASP, in PBEsol and then r²SCAN and then HSE06, with its answer to a field (142 atoms): 2,530 s on 16 vCPUs (AMD EPYC).", "a core hole of a slab in VASP, in PBEsol and then r²SCAN and then HSE06, 9 runs (142 atoms): 1,484 to 2,993 s each on 16 vCPUs (AMD EPYC, Intel Xeon)."]}